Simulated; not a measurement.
{"formula": "SrCo4O8", "space_group": "C2/m", "property": "orbital make-up of the electronic states", "method": {"name": "r²SCAN+U (U = 2.3 eV on Co), with Löwdin's projections of the states", "program": "our DFT code", "known_error": "In our tests on eleven compounds of Cr to Ni, VASP's U, which acts on other orbitals than our DFT code's, gave the d states 1 to 9 points more of the valence edge, in one made the lowest empty state another band's, and moved the d states' centre up by up to 0.4 eV and the anion's p down by up to 0.6 in the five where those were compared, while another choice of orbitals often changes a share by 10 to 60% of itself."}, "notes": ["Our DFT code projects the states on free atoms' orbitals, made orthogonal by Löwdin's method, and our own script averages over energy, so counts and shares are approximate.", "A shell's centre is the mean energy of the middle 80% of its filled states, over all its element's atoms, and its marks are the means around their 10% and 90% points. Its count includes its share of the bonds, so a formally empty shell has one too.", "What a shell has below the lowest energy that is counted, as in the 2s bands of N, O and F, is left out, so its count can be short.", "Energies are from the valence-band top, and states are counted down to −12 eV. A shell may have gaps between its marks, so its centre is a mean and needn't be a level. Weight in a distant band can pull a mark far out, and the centre too.", "The U lowers the filled states of the shell that it acts on and raises the empty ones, so these figures depend on its size.", "The shares of the highest filled and the lowest empty state are means over any states that are degenerate with them. Those within 0.3 eV can differ, since a flatter band nearby can outweigh that state.", "The rest of the states lies in shells that aren't named, such as most elements' outer s, or in no orbital, as between the atoms. Most metals' empty p shells aren't projected on, so their neighbours' counts and shares take in part of that weight.", "The empty d shell of Sr is projected on for the shares, and not for the counts.", "The d shell of Sr is wide enough to take in part of the neighbours' states, so its weight in the filled states can be too high.", "The remaining notes are on the crystal's structure and ground state.", "In our tests on oxides, the gap in r²SCAN with a U missed measured ones by 0.5 eV on average, and was about as often too wide as too narrow.", "r²SCAN+U can choose the wrong magnetic order, or give one to a crystal that really has none.", "With a U, an order of the d orbitals can distort a crystal far more than it really does."], "caution": "The crystal's structure or ground state is in some doubt; see the notes after the results.", "structure": {"cell": {"a": 9.692, "b": 5.626, "c": 6.654, "beta": 117.9}, "sites": [["Sr", "2a", 0, 0, 0], ["Co", "2c", 0, 0, 0.5], ["Co", "2d", 0, 0.5, 0.5], ["Co", "4f", 0.25, 0.25, 0.5], ["O", "4i", 0.2214, 0, 0.662], ["O", "4i", 0.2776, 0, 0.3325], ["O", "8j", 0.0327, 0.25, 0.3344]], "relaxed_in": "r²SCAN+U (U = 2.3 eV on Co)", "starting_structure": "a calculated one, made by putting other elements into a structure from the Materials Project or the Crystallography Open Database and relaxing it with the learned potential PET-OMat"}, "values": {"filled_shells": {"Co 3d": {"electrons_per_atom": 7.0, "centre_eV": -2.77, "lower_mark_eV": -5.8, "upper_mark_eV": -0.5}, "O 2p": {"electrons_per_atom": 4.9, "centre_eV": -3.17, "lower_mark_eV": -5.7, "upper_mark_eV": -0.7}}, "shares_within_0.3_eV_of_the_valence_band_top_percent": {"Co 3d": 57, "O 2p": 42, "the rest": 1}, "shares_within_0.3_eV_of_the_conduction_band_bottom_percent": {"Co 3d": 80, "O 2p": 18, "the rest": 2}, "shares_of_the_highest_filled_state_percent": {"Co 3d": 61, "O 2p": 37, "Sr 4d": 1, "the rest": 1}, "shares_of_the_lowest_empty_state_percent": {"Co 3d": 74, "O 2p": 22, "Sr 4d": 1, "the rest": 3}}, "ground_state": {"method": "r²SCAN+U", "program": "our DFT code", "energy_above_hull_meV_per_atom": 29, "magnetic_order": "antiferromagnetic"}, "notes_on_the_results": {"notes": ["The remaining notes are on the crystal's structure and ground state.", "The crystal's relaxation began in space group R-3m with 13 atoms in the primitive cell, and didn't keep that symmetry.", "The electrons with a U may settle in several states, and this is the lowest that a search found in this cell."]}, "run_times": {"this_property": ["Our DFT code, r²SCAN+U single point with density of states, 2 runs (13 atoms, 180 k-points, 1,440-point k-mesh for the density of states, spin-polarised): 2.2 to 2.3 min each on 16 vCPUs (AMD EPYC).", "Of these, the runs added for the analysis of the shells (methods run: r²SCAN+U) used 37 vCPU-minutes.", "Of these, the runs added for the analysis of the band edges (methods run: r²SCAN+U) used 36 vCPU-minutes.", "A calculation may also rest on runs that weren't added for it."]}}